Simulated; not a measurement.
{"formula": "C12H12Cl2CuN4O10", "space_group": "P-1", "property": "Bader charges", "method": {"name": "r²SCAN+rVV10, with Bader's analysis of the density", "program": "our DFT code", "known_error": "In our tests on over 100 crystals, our DFT code's and VASP's mean charges of an element differed by 0.01 e in the median, and by about 0.3 e at most, in perchlorates, where our DFT code's match a calculation with all the electrons."}, "notes": ["Sites are numbered by element in the order of the structure's list, and are given only where an element's atoms differ by 0.05 e or more.", "A Bader charge is not an oxidation state: in a salt it's usually smaller, and in an alloy it also counts how the atoms share the space.", "Our own script averages the atoms' charges, and gives any maximum of the density on a bond between two like atoms of a non-metal or metalloid to those atoms.", "The remaining notes are on the crystal's structure and ground state.", "Without a U, the gap in r²SCAN+rVV10 of a compound with moments on an open d shell can be several times too narrow.", "r²SCAN+rVV10 can choose the wrong magnetic order, or give one to a crystal that really has none."], "caution": "The crystal's structure or ground state is in some doubt; see the notes after the results.", "structure": {"cell": {"a": 5.638, "b": 8.895, "c": 9.211, "alpha": 95.35, "beta": 101.72, "gamma": 108.47}, "sites": [["Cu", "1a", 0, 0, 0], ["C", "2i", 0.0153, 0.6778, 0.2901], ["C", "2i", 0.0151, 0.2021, 0.7889], ["C", "2i", 0.1569, 0.5876, 0.2442], ["C", "2i", 0.1555, 0.0926, 0.7548], ["C", "2i", 0.2192, 0.7424, 0.0464], ["C", "2i", 0.2601, 0.6208, 0.1216], ["O", "2i", 0.1842, -0.0027, 0.8446], ["O", "2i", 0.2637, 0.6557, 0.6228], ["O", "2i", 0.3278, 0.3218, 0.4236], ["O", "2i", 0.3631, 0.255, 0.1752], ["O", "2i", 0.4188, 0.0881, 0.3567], ["N", "2i", 0.0844, 0.8284, 0.0914], ["N", "2i", 0.2469, 0.0957, 0.6347], ["H", "2i", 0.0672, 0.3472, 0.6147], ["H", "2i", 0.1845, 0.493, 0.3043], ["H", "2i", 0.2359, 0.175, 0.5632], ["H", "2i", 0.2936, 0.772, 0.9492], ["H", "2i", 0.3482, 0.0217, 0.6179], ["H", "2i", 0.3696, 0.5519, 0.0827], ["Cl", "2i", 0.4646, 0.254, 0.3333]], "relaxed_in": "r²SCAN+rVV10", "starting_structure": "a measured one from the Crystallography Open Database"}, "values": {"mean_charges_e": {"Cu": 1.21, "C": 0.43, "O": -1.08, "N": -1.32, "H": 0.26, "Cl": 3.31}, "charges_of_unlike_sites_e": {"C1": 0.01, "C2": 0.51, "C3": 0.0, "C4": 1.54, "C5": 0.55, "C6": -0.02, "O1": -1.19, "O2": -1.05, "O3": -1.04, "O4": -1.05, "O5": -1.06, "H1": 0.13, "H2": 0.16, "H3": 0.5, "H4": 0.15, "H5": 0.52, "H6": 0.08}, "mean_basin_volumes_Å3": {"Cu": 10.4, "C": 9.6, "O": 16.8, "N": 14.2, "H": 4.9, "Cl": 5.5}}, "ground_state": {"method": "r²SCAN+rVV10", "program": "our DFT code", "energy_above_hull_meV_per_atom": 565, "magnetic_order": "ferromagnetic", "kind_of_order_is_decided_in_this_method": false}, "notes_on_the_results": {"notes": ["The remaining notes are on the crystal's structure and ground state.", "Its volume ends 8% smaller than in the measured structure from which it began. The calculation leaves out thermal and zero-point expansion.", "The magnetic order is undecided, since the lowest states are too close to rank with confidence."]}, "run_times": {"this_property": ["Our DFT code, r²SCAN+rVV10 single point with Bader charges (41 atoms, 120 k-points, spin-polarised): 1.7 min on 16 vCPUs (AMD EPYC)."]}}